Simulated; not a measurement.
{"formula": "Mn3(P2O7)2", "space_group": "P-1", "property": "magnetocrystalline anisotropy and orbital moments", "method": {"name": "r²SCAN with spin–orbit coupling, in the projected form, by second variation, without the spins' canting", "program": "dft", "known_error": "Our tests hardly cover such a crystal, and so don't give its error. r²SCAN has no unique form for spins that can tilt. On 60 random magnets with small cells, in the DFT code but with older PAW data and coarser k-meshes, the spin–orbit part in its multicollinear form, which we trust less, differed from the projected form's by a median of 21%, and had the other sign for 6."}, "notes": ["These values belong to the calculated collinear order, which may well not be the real one, and another order would have others.", "The anisotropy field is 2K/M, the magnetic hardness is √(K/μ₀M²), and the bound on the energy product is for a coercivity as large as that field.", "None of the insulators with first-row d³ or high-spin d⁵ ions that we set against measurement had a measured anisotropy over 0.3 meV per magnetic atom. Where the calculated one was larger, PBE and r²SCAN have differed by as much as a factor of two or three.", "The anisotropy is for 0 K, and includes the dipolar energy. We haven't tested the orbital moments against measurements.", "An element's sites are numbered as they come in the structure.", "The remaining notes are on the crystal's structure and ground state.", "In our tests on oxides, the gap in r²SCAN with a U missed measured ones by 0.5 eV on average, and was about as often too wide as too narrow.", "r²SCAN+U can choose the wrong magnetic order, or give one to a crystal that really has none."], "caution": "Some of these results are doubtful; see the notes after them.", "structure": {"cell": {"a": 5.995, "b": 6.58, "c": 7.564, "alpha": 79.73, "beta": 73.62, "gamma": 74.79}, "sites": [["Mn", "1a", 0, 0, 0], ["Mn", "2i", 0.2467, 0.4675, 0.3378], ["P", "2i", 0.212, 0.6982, 0.6875], ["P", "2i", 0.3661, 0.3031, 0.9309], ["O", "2i", 0.061, 0.9019, 0.7644], ["O", "2i", 0.0811, 0.6141, 0.5734], ["O", "2i", 0.2161, 0.5353, 0.8713], ["O", "2i", 0.2458, 0.1468, 0.8872], ["O", "2i", 0.3367, 0.2964, 0.1358], ["O", "2i", 0.3771, 0.7165, 0.18], ["O", "2i", 0.46, 0.7008, 0.5747]], "relaxed_in": "r²SCAN+U (U = 1.7 eV on Mn)", "starting_structure": "a calculated one from the Materials Project"}, "values": {"anisotropy_constant_MJ_per_m3": 0.52, "anisotropy_energy_meV_per_magnetic_atom": 0.3, "easy_axis": "[−0.92 1 −0.46]", "hard_axis": "[−0.23 0.75 1]", "direction_is_clear_of_the_known_error": null, "anisotropy_field_T": 2.4, "magnetic_hardness_parameter": 1.47, "bound_on_the_energy_product_kJ_per_m3": 61, "spin_magnetisation_T": 0.55, "orbital_moments_μB": {"spins along [−0.92 1 −0.46]": {"Mn1": -0.021, "Mn2": -0.016}, "spins along [1 0.47 −0.50]": {"Mn1": -0.003, "Mn2": -0.008}}}, "ground_state": {"method": "r²SCAN+U", "program": "dft", "energy_above_hull_meV_per_atom": 60, "magnetic_order": "ferromagnetic", "kind_of_order_is_decided_in_this_method": false}, "notes_on_the_results": {"notes": ["These values may be far off, even in sign, since it is an insulator whose Mn has 4 of one spin's d orbitals, and none of the other's, over 80% full.", "Spin–orbit coupling is added to the collinear state by second variation. In r²SCAN the spin moments within atomic spheres are Mn1 3.28, Mn2 3.67, O6 0.03, O7 0.04 μB. This calculation leaves out the U, so its moments and gap differ from the ground state's.", "The easiest direction comes out as [−0.92 1 −0.46]. Spins along [1 0.47 −0.50] cost 0.300 meV per magnetic atom more, and along [−0.23 0.75 1], the hardest, 0.406. The barrier between the first two is K = 0.52 MJ/m³. In our tests on insulators semilocal functionals have missed by as much as this K, so which direction is easiest is in some doubt.", "In meV per magnetic atom, the energy along [1 0.47 −0.50] less that along [−0.92 1 −0.46] is made of +0.309 from spin–orbit coupling in second variation and −0.009 from the dipolar fields between the atoms (without a sample's shape). Half the change in each element's spin–orbit energy is Mn +0.315, P +0.001, O −0.006. That splits what two elements cause together equally between them, and would add up to the first part if second order were exact.", "Orbital moments are means over a site's atoms, projected on orthogonalised (Löwdin) atomic orbitals, in second variation, and positive where parallel to the atom's spin.", "The dipolar part is summed over the spin density of the run without spin–orbit coupling. It leaves out each atom's field on itself, taking an atom to be all the points that lie nearest to it. With touching spheres as the atoms, it would be +0.015 meV per magnetic atom, in place of −0.009.", "In its projected form, r²SCAN sees the spin density only along the direction that is being tested, so a tilt of the spins away from that direction has no exchange field. Symmetry lets the spins cant when they lie along some of these directions. The projected form leaves out the energy of that canting, which can exceed the whole anisotropy, and reverse its sign. Second variation in the multicollinear form, which includes canting but can also give an ion a false anisotropy, above all one of spin ½, would make the whole energy along [1 0.47 −0.50] less that along [−0.92 1 −0.46] +0.288 meV per magnetic atom, in place of +0.300.", "The finest k-mesh has 1,280 points, with a smearing of 0.1 eV. The directions are compared by their free energies at that smearing. The PAW data and the cutoff, of 594 eV, are the defaults of the DFT code.", "The remaining notes are on the crystal's structure and ground state.", "Another structure of this formula, one from the Materials Project in space group P2_1/c, lies 36 meV per atom below the crystal.", "The magnetic order is undecided, since the lowest states are too close to rank with confidence.", "The gap depends on the order: in r²SCAN+U and on the same k-points, another state, with opposed spins and no net moment, has a gap of 0.27 eV."]}, "run_times": {"this_property": ["r²SCAN single point (21 atoms, 160 k-points, spin-polarised): 86 s on 8 vCPUs (Intel Xeon).", "NumPy and SciPy, dipolar sum over the spin density: 13 s on 8 vCPUs (Intel Xeon).", "r²SCAN single point with force-theorem magnetic anisotropy, continued from the converged state, 2 runs (21 atoms, 160 k-points, 1,280-point k-mesh for the non-self-consistent bands, spin-polarised): 11 to 12 min each on 8 vCPUs (Intel Xeon).", "Together these used 3.4 vCPU-hours."]}}